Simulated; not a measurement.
{"formula": "Zr2Cr3Si4", "space_group": "P2_1/c", "property": "orbital make-up of the electronic states", "method": {"name": "r²SCAN, with Löwdin's projections of the states", "program": "our DFT code", "known_error": "In our tests on 61 crystals, our DFT code and VASP agreed within 0.05 eV on a centre and 1 point on a share nine times in ten, but another choice of orbitals often changes a share by 10 to 60% of itself, and typically moves a centre by 0.1 eV, or by 0.3 for an early metal's d and 0.7 for a metal's p."}, "notes": ["Our DFT code projects the states on free atoms' orbitals, made orthogonal by Löwdin's method, and our own script averages over energy, so counts and shares are approximate.", "A shell's centre is the mean energy of the middle 80% of its filled states, over all its element's atoms, and its marks are the means around their 10% and 90% points. Its count includes its share of the bonds, so a formally empty shell has one too.", "Energies are from the Fermi level, and states are counted down to −17 eV. A shell may have gaps between its marks, so its centre is a mean and needn't be a level. Weight in a distant band can pull a mark far out, and the centre too.", "Densities of states are of both spins, and are converged to about 5%, except beside narrow peaks and in dips. Those at the Fermi level are averaged over about 0.1 eV, so beside a steep edge they take in its tail.", "The rest of the states lies in shells that aren't named, such as most elements' outer s, or in no orbital, as between the atoms. Most metals' empty p shells aren't projected on, so their neighbours' counts and shares take in part of that weight.", "The remaining notes are on the crystal's structure and ground state.", "r²SCAN puts the magnetic metals Cr, Fe and Co too low in energy beside many of their compounds, so one that has been made can seem unstable, most of all where that element is among its competing phases.", "r²SCAN can give a metal moments that are too large, or that the real one lacks, and can choose the wrong order."], "values": {"filled_shells": {"Zr 4d": {"electrons_per_atom": 3.3, "centre_eV": -2.78, "lower_mark_eV": -7.0, "upper_mark_eV": -0.6}, "Cr 3d": {"electrons_per_atom": 5.3, "centre_eV": -2.06, "lower_mark_eV": -4.9, "upper_mark_eV": -0.6}, "Si 3p": {"electrons_per_atom": 2.9, "centre_eV": -3.79, "lower_mark_eV": -7.0, "upper_mark_eV": -1.8}}, "states_at_the_fermi_level_per_eV_per_atom": 0.32, "mean_states_per_eV_per_atom_in_ranges_from_the_fermi_level": {"−1.5 to 0 eV": 0.67, "−0.3 to 0 eV": 0.45, "0 to 0.3 eV": 0.37, "0 to 1.5 eV": 0.66}, "shares_at_the_fermi_level_percent": {"Cr 3d": 58, "Zr 4d": 26, "Si 3p": 11, "the rest": 5}, "states_at_the_fermi_level_per_eV_per_atom_of_its_element": {"Zr 4d": 0.38, "Cr 3d": 0.56, "Si 3p": 0.08}}, "structure": {"cell": {"a": 6.532, "b": 6.523, "c": 6.497, "beta": 109.67}, "sites": [["Zr", "4e", 0.3088, 0.1699, 0.4374], ["Cr", "2a", 0, 0, 0], ["Cr", "4e", 0.2506, 0.6573, 0.2479], ["Si", "4e", 0.0083, 0.6348, 0.8708], ["Si", "4e", 0.4112, 0.5484, 0.6342]], "relaxed_in": "r²SCAN", "starting_structure": "a calculated one from the Alexandria database"}, "ground_state": {"method": "r²SCAN", "program": "our DFT code", "energy_above_hull_meV_per_atom": 2, "magnetic_order": "antiferromagnetic"}, "notes_on_the_results": {"notes": ["Within 1.5 eV of the Fermi level the density of states, per eV and atom and averaged over about 0.1 eV, is highest (0.87) at +0.75 eV. Within 1.5 eV of the Fermi level it is lowest (0.32) at −0.05 eV."]}, "run_times": {"this_property": ["Our DFT code, r²SCAN single point with density of states (36 atoms, 108 k-points, 600-point k-mesh for the density of states, spin-polarised): 3.0 min on 16 vCPUs (AMD EPYC)."]}}